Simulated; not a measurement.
{"subject": "A step of wet etching: the Al–N bond of AlCl₂(H₂O)–NH₂, attacked in water by H₃O⁺ (hydrolysis), with 3 further water molecules", "context": "The cluster is a free molecule that stands for one site of AlN, with no lattice to hold it. A metal starts with at most four neighbours here, fewer than it has in many solids, and so may react far more easily than its film. Its levels include its uptake of water, which is taken to be fast, so they aren't like for like with a nonmetal's. It can take up only the case's own few waters, which it shares with any second metal, so it may still have too few. The etchant is met in acid baths. Clusters and etchants are crossed systematically, so this needn't be a workable etch, and one step's rate isn't a film's etch rate.", "cluster_smiles": "[OH2]->[Al:1]([Cl])([Cl])[NH2:2]", "etchant_smiles": "[OH3+:3]", "numbered_atoms": "1 is the centre, 2 leaves it, and 3 or an atom like it attacks. Protons on N, O, S and halogens are free to move, so the names are of the starting forms.", "total_charge": 1, "method": {"search": "A learned potential (OrbMol-v2), with a correction for the solvent that we fitted to DFT, searched at random for the complexes, intermediates and saddles, with protons passing directly or by way of the other molecules. It kept only paths on which the named etchant breaks the named bond, though a water may bind the centre too, and which leave the cluster's other bonds whole. So an attack by another of the molecules, on another bond or on a capping group may be faster. Most of that search ran on a quicker network that we taught to copy the potential, which then refined the lowest. A second search tried more of the waters on each metal, and other ways of sharing them and their protons, at the minima and saddles of the likelier paths, and a third did so again at those that then seemed to decide the barrier. DFT converged those that seemed clearly lower, and ωB97M-V chose among them. B3LYP-D4 binds each of a metal's ligands about 10 kJ/mol more weakly than ωB97M-V. That, and its liking for H₃O⁺, were then allowed for in choosing those forms, the paths and the side wells. All structures are closed shells, so no path by way of radicals, or of the solid's own electrons and holes, was searched.", "structures_and_vibrations": "B3LYP-D4 in PySCF, in a C-PCM continuum of water with SMD's radii (but at least 2 Å for metals), then converged the lowest candidates, followed each saddle downhill to both its ends by relaxations in short steps, and gave the vibrations, by differences of its forces. Its basis is def2-SVP on H to F, and def2-TZVP on heavier atoms without the main groups' f functions, with diffuse functions on N, chalcogens and halogens. Every structure, vibration and energy here is from DFT or beyond. ", "energies": "Final energies are single points by PySCF, in the def2-TZVPD basis with density fitting, in SMD's continuum of water at 25 °C, with SMD18's radii for Br and I and at least 2 Å for each metal. Elements past Kr have def2's scalar-relativistic core potentials, and there is no other relativity, no spin–orbit coupling and no counterpoise correction. The second continuum is C-PCM, with 1.2 times the van der Waals radii (1.32 Å for H, and at least 2.4 Å for metals) and no surface tensions. The values in a vacuum are on the same structures. There most ions with two or more negative charges don't bind their last electrons, which only the basis holds in. CCSD(T) is a composite estimate of its basis limit in a vacuum, with ωB97M-V's solvation energy added: Hartree–Fock in quadruple zeta, MP2's correlation extrapolated from triple and quadruple zeta (both by PySCF), and Psi4's DLPNO-CCSD(T) less its local MP2 in triple zeta, with its normal cut-offs, but for a tight one on pairs and looser ones on triples. The bases are jun-cc-pV(n+d)Z for H, B to F and Al to Cl, cc-pwCVnZ for the d block, and aug-cc-pwCVnZ less its highest diffuse shell for the heavier p block, with core potentials from Cu on. The d block's outer cores and the heavier p block's d shells are correlated, and other cores are frozen. On 14 small reactions of ours, the local approximation was 0.014 eV (0.6% of their mean size) from canonical CCSD(T) on average, and at most 0.04 eV (3%), and bound every complex a little too weakly.", "charges_and_bond_orders": "Charges, Wiberg's bond orders (both in intrinsic atomic orbitals) and frontier levels are ωB97M-V's in SMD. Atoms are numbered by their lines in that point's own structure, and angles are in degrees.", "free_energies": "A free energy adds to each method's energy the zero-point and thermal terms of a rigid rotor and harmonic oscillator, with Grimme's free-rotor entropy for soft modes, at 1 mol/L. Each state is the lowest arrangement that was found for it, with no symmetry number or entropy of conformers, so values are for one bond. Changes of conformer and of hydrogen bonds, the moves of protons away from an intermediate's centre or within the reactants' and products' complexes, and a metal's uptake of water are all taken to be fast.", "barriers_and_rates": "The barrier is the largest rise in free energy along the path, from the separate reactants, their complex, or any intermediate that is reached before that rise's top. B3LYP-D4, with estimated thermal terms, judges which minima off the path are so reached. But where such a minimum seemed deep enough to raise the barrier, and its way in lay within about 30 kJ/mol of that top, ωB97M-V at 25 °C settles it for all methods. Every method's barrier is along the path that is lowest by ωB97M-V, which needn't be its own lowest. Rates are Eyring's, with no tunnelling or recrossing. The continuum is that of pure water at 25 °C at every temperature, which is a rough stand-in for a hot or concentrated bath, and its own entropy is counted in the energy. Bringing molecules together costs a gas's entropy here, so a barrier from the separate reactants probably grows too fast with temperature, by roughly 15 kJ/mol in 100 K, and these rates give no reliable activation energy."}, "known_errors": "These calculations missed their check against measurements, in every method. On 31 measured rates of molecules in water, ωB97M-V's barriers are 13 kJ/mol (17%) off on average, which is over a hundredfold in rate. It orders 49 of 53 clearly different pairs of molecules' rates rightly, but its differences are about as far off as the measured ones are large. Against 19 etch rates of Si, Ge and their compounds, each taken as one site's barrier, it's 27 kJ/mol (30%) off, and orders only 16 of 21 clear pairs rightly, so it doesn't predict selectivities. Its 22 activation energies are 30 kJ/mol (51%) too low on average. No molecule tested an oxidation, fluoride's attack on Si, or any bond of Si or Ge but Si–O, and nothing tested HfO₂, ZrO₂, a low-k film or any III–V compound but AlN. For metals, ωB97M-V's barriers are 15 kJ/mol (29%) too low on average for eight exchanges on dissolved Al and Ga. Against nine etch rates of metals' oxides they are 44 (54%) too low, and order only 8 of 14 clear pairs rightly. Water's own path also runs in such a bath, so a barrier above water's doesn't mean that this etchant slows the step. In our own tests, three new searches in place of the one, with an earlier and less thorough way of following them up, moved 102 barriers by 4 kJ/mol (6%) on average, 13 of them by over 10, and by at most 26. Converging and vibrating the structures again in a triple-zeta basis on every atom moved 21 smaller cases' barriers by 1.2 kJ/mol (1.4%) on average, and by at most 4. The forces leave out the grid's response. Adding it, on a finer grid, moved 34 structures' free energies by 0.3 kJ/mol on average (0.4% of a typical barrier), and by at most 3.", "separate_reactants": {"about": "The zero of every level is the cluster alone at 1 mol/L, and the etchant together with its waters at 1 mol/L, each in the continuum. The cluster's form has NH₃(Al) and OH(Al) in place of the named form's NH₂(Al) and OH₂(Al), since none was found that is clearly lower by ωB97M-V. Its metal has taken up no more water there, so the other levels include any that it then binds.", "cluster": {"centre": "Al2", "centre's_charge": 1.27, "centre's_neighbours": [{"atoms": "Al2–N1", "group": "NH₃, which leaves", "length_ang": 1.938, "bond_order": 0.41, "charge": -0.83, "hydrogen_bonds_accepted": 0}, {"atoms": "Al2–O3", "group": "OH", "length_ang": 1.726, "bond_order": 0.66, "charge": -0.99, "hydrogen_bonds_accepted": 0, "angle_from_the_leaving_atom": 103}, {"atoms": "Al2–Cl4", "group": "Cl", "length_ang": 2.162, "bond_order": 0.79, "charge": -0.48, "hydrogen_bonds_accepted": 0, "angle_from_the_leaving_atom": 106}, {"atoms": "Al2–Cl5", "group": "Cl", "length_ang": 2.162, "bond_order": 0.79, "charge": -0.48, "hydrogen_bonds_accepted": 0, "angle_from_the_leaving_atom": 106}], "highest_filled_eV": -10.647, "lowest_empty_eV": 0.465}, "etchant_with_its_waters": {"molecules": "H₃O⁺ + 3 H₂O", "highest_filled_eV": -12.24, "imaginary_modes_counted_as_real_per_cm": ["30i"]}}, "mechanism": "hydrolysis, in which the metal's uptake of water isn't counted as a step of its own", "lowest_path_found": [{"point": "the reactants' complex", "molecules": "AlH₉NO₃Cl₂⁺ + 2 H₂O", "free_energy_at_25_C_kJ_per_mol": {"ωB97M-V": -22.8, "PBE0-D3(BJ)": -11.2, "r²SCAN-D4": -17.1, "LC-ωPBE-D3(BJ)": -15.4, "CCSD(T)": -18.8, "ωB97M-V in C-PCM": -31.5}, "energy_without_thermal_terms_by_ωB97M-V_kJ_per_mol": -101.6, "centre": "Al2", "centre's_charge": 1.22, "centre's_neighbours": [{"atoms": "Al2–N5", "group": "NH₃, which leaves", "length_ang": 2.004, "bond_order": 0.37, "charge": -0.81, "hydrogen_bonds_accepted": 0}, {"atoms": "Al2–O1", "group": "OH₂", "length_ang": 1.948, "bond_order": 0.36, "charge": -0.7, "hydrogen_bonds_accepted": 0, "angle_from_the_leaving_atom": 177}, {"atoms": "Al2–Cl3", "group": "Cl", "length_ang": 2.289, "bond_order": 0.64, "charge": -0.56, "hydrogen_bonds_accepted": 0, "angle_from_the_leaving_atom": 91}, {"atoms": "Al2–Cl4", "group": "Cl", "length_ang": 2.288, "bond_order": 0.64, "charge": -0.56, "hydrogen_bonds_accepted": 0, "angle_from_the_leaving_atom": 92}, {"atoms": "Al2–O6", "group": "OH₂", "length_ang": 1.955, "bond_order": 0.34, "charge": -0.72, "hydrogen_bonds_accepted": 0, "angle_from_the_leaving_atom": 90}, {"atoms": "Al2–O7", "group": "OH₂", "length_ang": 1.985, "bond_order": 0.33, "charge": -0.71, "hydrogen_bonds_accepted": 0, "angle_from_the_leaving_atom": 87}]}, {"point": "saddle 1", "what": "Between the two ends of its descents, Al2–N5 breaks and H17 moves from O7 to N5.", "unstable_mode_per_cm": "191i", "that_mode_mostly_changes": ["N5–H17", "Al2–N5"], "free_energy_at_25_C_kJ_per_mol": {"ωB97M-V": 36.9, "PBE0-D3(BJ)": 46.3, "r²SCAN-D4": 40.5, "LC-ωPBE-D3(BJ)": 44.6, "CCSD(T)": 41.5, "ωB97M-V in C-PCM": 30.4}, "energy_without_thermal_terms_by_ωB97M-V_kJ_per_mol": -29.2, "centre": "Al2", "centre's_charge": 1.22, "centre's_neighbours": [{"atoms": "Al2–N5", "group": "NH₃, which leaves", "length_ang": 2.872, "bond_order": 0.11, "charge": -0.84, "hydrogen_bonds_accepted": 1}, {"atoms": "Al2–O1", "group": "OH₂", "length_ang": 1.947, "bond_order": 0.34, "charge": -0.69, "hydrogen_bonds_accepted": 0, "angle_from_the_leaving_atom": 80}, {"atoms": "Al2–Cl3", "group": "Cl", "length_ang": 2.195, "bond_order": 0.75, "charge": -0.5, "hydrogen_bonds_accepted": 0, "angle_from_the_leaving_atom": 169}, {"atoms": "Al2–Cl4", "group": "Cl", "length_ang": 2.224, "bond_order": 0.72, "charge": -0.51, "hydrogen_bonds_accepted": 0, "angle_from_the_leaving_atom": 83}, {"atoms": "Al2–O6", "group": "OH₂", "length_ang": 1.891, "bond_order": 0.39, "charge": -0.73, "hydrogen_bonds_accepted": 0, "angle_from_the_leaving_atom": 81}, {"atoms": "Al2–O7", "group": "OH₂", "length_ang": 1.88, "bond_order": 0.38, "charge": -0.73, "hydrogen_bonds_accepted": 0, "angle_from_the_leaving_atom": 67}], "other_changing_bonds": [{"atoms": "N5–H17", "length_ang": 1.96, "bond_order": 0.06}], "other_imaginary_modes_counted_as_real_per_cm": ["12i"]}, {"point": "the products' complex", "molecules": "AlH₃O₂Cl₂ + NH₄⁺ + 3 H₂O", "free_energy_at_25_C_kJ_per_mol": {"ωB97M-V": -15.9, "PBE0-D3(BJ)": -20.4, "r²SCAN-D4": -22.4, "LC-ωPBE-D3(BJ)": -14.6, "CCSD(T)": -14.1, "ωB97M-V in C-PCM": -17.9}, "energy_without_thermal_terms_by_ωB97M-V_kJ_per_mol": -86.4, "centre": "Al2", "centre's_charge": 1.26, "centre's_neighbours": [{"atoms": "Al2–N5", "group": "NH₄, which leaves", "length_ang": 3.763, "bond_order": 0, "charge": -0.6, "hydrogen_bonds_accepted": 0}, {"atoms": "Al2–O1", "group": "OH₂", "length_ang": 1.816, "bond_order": 0.45, "charge": -0.77, "hydrogen_bonds_accepted": 0}, {"atoms": "Al2–Cl3", "group": "Cl", "length_ang": 2.155, "bond_order": 0.81, "charge": -0.46, "hydrogen_bonds_accepted": 0}, {"atoms": "Al2–Cl4", "group": "Cl", "length_ang": 2.155, "bond_order": 0.81, "charge": -0.47, "hydrogen_bonds_accepted": 0}, {"atoms": "Al2–O6", "group": "OH", "length_ang": 1.751, "bond_order": 0.57, "charge": -0.92, "hydrogen_bonds_accepted": 2}]}], "barrier": {"at_25_C_kJ_per_mol": {"ωB97M-V": 59.7, "PBE0-D3(BJ)": 57.5, "r²SCAN-D4": 57.6, "LC-ωPBE-D3(BJ)": 60.0, "CCSD(T)": 60.3, "ωB97M-V in C-PCM": 61.9}, "range_over_the_methods_kJ_per_mol": 4.4, "that_range_as_percent_of_ωB97M-V's_barrier": 7, "by_ωB97M-V_it_runs": "from the reactants' complex to saddle 1", "its_parts_by_ωB97M-V_kJ_per_mol": {"energy_in_a_vacuum": 30.6, "the_continuum": 41.7, "zero_point_energy": -9.6, "thermal_enthalpy": 1.1, "minus_T_times_entropy": -4.1}, "the_same_rise_by_the_structures'_B3LYP-D4_kJ_per_mol": 57.2}, "rates": [{"celsius": 25, "barrier_by_ωB97M-V_kJ_per_mol": 59.7, "log10_of_the_rate_per_second_with_1_mol_per_L_of_etchant": {"ωB97M-V": 2.3, "PBE0-D3(BJ)": 2.7, "r²SCAN-D4": 2.7, "LC-ωPBE-D3(BJ)": 2.3, "CCSD(T)": 2.2, "ωB97M-V in C-PCM": 1.9}}, {"celsius": 80, "barrier_by_ωB97M-V_kJ_per_mol": 59.3, "log10_of_the_rate_per_second_with_1_mol_per_L_of_etchant": {"ωB97M-V": 4.1, "PBE0-D3(BJ)": 4.4, "r²SCAN-D4": 4.4, "LC-ωPBE-D3(BJ)": 4.0, "CCSD(T)": 4.0, "ωB97M-V in C-PCM": 3.8}}, {"celsius": 160, "barrier_by_ωB97M-V_kJ_per_mol": 62.5, "log10_of_the_rate_per_second_with_1_mol_per_L_of_etchant": {"ωB97M-V": 5.4, "PBE0-D3(BJ)": 4.3, "r²SCAN-D4": 5.0, "LC-ωPBE-D3(BJ)": 4.5, "CCSD(T)": 4.9, "ωB97M-V in C-PCM": 5.6}}], "net_reaction": {"about": "That bond's reaction with the neutral reagent, between separate molecules in the continuum with no explicit water, each at 1 mol/L but for water, which is pure. The form of [NH2][Al](<-[OH2])([Cl])[Cl] that is used has NH₃(Al) and OH(Al) in place of the named form's NH₂(Al) and OH₂(Al), since none was found that is clearly lower by ωB97M-V. Against eight measured equilibria, ωB97M-V's net reactions are 28 kJ/mol (109%) too favourable for the four in which HF replaces a borate's OH, and 6 (47%) off on average for the rest.", "smiles": "O + [NH2][Al](<-[OH2])([Cl])[Cl] >> N + [OH][Al](<-[OH2])([Cl])[Cl]", "free_energy_at_25_C_kJ_per_mol": {"ωB97M-V": 32.7, "PBE0-D3(BJ)": 37.7, "r²SCAN-D4": 34.2, "LC-ωPBE-D3(BJ)": 38.7, "CCSD(T)": 33.0, "ωB97M-V in C-PCM": 36.1}, "energy_without_thermal_terms_by_ωB97M-V_kJ_per_mol": 48.8}, "starts_in_the_search": 10922, "series": ["AlCl₂(H₂O) bound to an element of group V, in which what changes is the group that leaves", "AlCl₂(H₂O)–NH₂ with each etchant"], "structures_ang": {"the separate cluster": ["N 1.136 0.168 0.560", "Al -0.646 -0.228 -0.090", "O -0.707 0.597 -1.605", "Cl -1.999 0.516 1.423", "Cl -0.759 -2.384 -0.210", "H 1.861 -0.151 -0.095", "H 1.346 -0.273 1.464", "H 1.283 1.177 0.685", "H -1.516 0.578 -2.133"], "the reactants' complex": ["O 1.123 -1.146 -0.585", "Al 1.107 0.290 0.731", "Cl 2.062 -1.054 2.319", "Cl 3.031 1.130 -0.180", "N 0.988 1.803 2.041", "O -0.653 -0.340 1.300", "O 0.066 1.417 -0.528", "O -0.980 -1.959 -2.047", "O -2.225 0.085 -0.779", "H 1.893 -1.176 -1.175", "H 0.327 -1.426 -1.120", "H 0.793 2.700 1.588", "H 1.857 1.924 2.568", "H 0.248 1.657 2.734", "H -0.687 -1.206 1.738", "H -1.410 -0.289 0.654", "H 0.532 1.671 -1.341", "H -0.836 1.093 -0.792", "H -1.243 -2.876 -1.861", "H -0.815 -1.930 -3.004", "H -3.161 0.309 -0.895", "H -2.016 -0.678 -1.367"], "saddle 1": ["O -0.910 -2.555 -0.523", "Al -0.633 -0.681 -0.972", "Cl -2.726 -0.020 -0.946", "Cl -0.142 -1.352 -3.034", "N 2.074 -1.477 -0.437", "O 0.238 0.963 -1.307", "O -0.178 -0.537 0.847", "O 0.044 3.016 0.218", "O -0.699 1.532 2.404", "H -1.283 -2.804 0.340", "H -1.245 -3.182 -1.186", "H 2.005 -2.422 -0.823", "H 2.760 -1.533 0.321", "H 2.501 -0.896 -1.162", "H 0.143 1.791 -0.709", "H 0.331 1.259 -2.226", "H 0.782 -0.761 0.850", "H -0.356 0.265 1.426", "H -0.272 2.633 1.070", "H -0.653 3.628 -0.067", "H -1.622 1.548 2.706", "H -0.161 1.584 3.211"], "the products' complex": ["O -0.582 -1.180 -0.843", "Al -0.734 0.316 -1.861", "Cl 0.488 0.013 -3.609", "Cl -2.820 0.508 -2.367", "N 1.816 0.591 0.892", "O -0.159 1.610 -0.831", "O -1.488 1.641 1.585", "O -1.651 -1.048 1.459", "O 1.878 -2.016 -0.384", "H -1.049 -1.173 0.082", "H 0.335 -1.568 -0.704", "H 1.130 1.067 0.258", "H 1.416 0.520 1.835", "H 2.691 1.124 0.936", "H -1.063 1.738 0.699", "H -0.018 2.492 -1.204", "H -2.331 2.115 1.519", "H -1.693 -0.062 1.592", "H -2.570 -1.359 1.481", "H 1.997 -0.362 0.523", "H 1.978 -2.841 0.118", "H 2.429 -2.125 -1.176"]}, "run_times": ["search by a learned potential (OrbMol-v2) plus a model of solvation, 7 runs (9 to 22 atoms): 17 to 1,617 s each on 16 vCPUs (AMD EPYC, Intel Xeon).", "convergence of saddles, with the descents to their ends, by B3LYP-D4 in C-PCM water, in PySCF (22 atoms): 459 s on 8 vCPUs (AMD EPYC).", "relaxation of the lowest candidates by B3LYP-D4 in C-PCM water, in PySCF, 2 runs (22 atoms): 352 to 421 s each on 8 vCPUs (AMD EPYC, Intel Xeon).", "vibrations by B3LYP-D4 in C-PCM water, in PySCF, 3 runs (22 atoms): 442 to 595 s each on 16 vCPUs (AMD EPYC).", "def2-TZVPD single points in PySCF, in four functionals in SMD water, and in ωB97M-V also in C-PCM and a vacuum, 8 runs (3 to 22 atoms): 14 to 563 s each on 4 vCPUs (AMD EPYC, Intel Xeon).", "search by a learned potential (OrbMol-v2) plus a model of solvation, 4 runs (3 to 9 atoms): 10 to 181 s each on 4 vCPUs (AMD EPYC).", "relaxation of the lowest candidates by B3LYP-D4 in C-PCM water, in PySCF, 5 runs (3 to 13 atoms): 17 to 107 s each on 4 vCPUs (AMD EPYC, Intel Xeon).", "vibrations by B3LYP-D4 in C-PCM water, in PySCF, 5 runs (3 to 13 atoms): 7 to 149 s each on 4 vCPUs (AMD EPYC, Intel Xeon)."]}